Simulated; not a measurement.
{"formula": "AlN", "space_group": "P6_3mc", "property": "point defect", "of": {"defect": "interstitial Co"}, "method": {"name": "DD-RSH-CAM supercell at one k-point, with the atoms relaxed from where r²SCAN left them after a search in PBEsol, and corrected for its size, with r²SCAN's changes of energy in a larger supercell of 156 atoms", "program": "VASP 6.6.1, with our DFT code for the band gap and the permittivities, and pydefect 0.10.1 for the correction", "known_error": "Only four levels of V to Ni in semiconductors were checked, which were 0.5 eV from measured ones on average and up to 1.2; those tests had no larger supercell and no relaxation in the hybrid. This method failed a later check on impurities of many sorts, though it would have passed without the cases in Ge. It missed 6 of 24 measured levels, and we allowed at most a fifth. With each missed one put at a band edge, it was off by 19% of the gap on average, and a guess of mid-gap by 28%. That leaves out 82 more, which it hadn't settled or hadn't been run for. Of the 17 in hosts other than Ge it missed 3, and was off by 14%, against that guess's 25%."}, "notes": ["Charges from +3 to −3 were calculated, in a supercell of 64 atoms whose images lie 9.6 Å apart. There, at one mean-value k-point, away from Γ, VASP relaxed 28 defect structures with PBEsol, and then, with r²SCAN, the best at each charge that the defect held. A relaxation stops, often at its first step in the second functional, once it is predicted to gain under 4 meV more in the first or 8 meV in the second, and that gain is counted. One that runs out of steps may have up to 50 meV left. The size correction (after Kumagai and Oba) uses a static permittivity of 7.7 to 9.1 by axis.", "Only its likeliest places were calculated, so a lower one may have been missed. Only the nearest neighbours are listed, so longer bonds may be left out.", "The remaining notes are on the crystal's structure and ground state.", "The gap in r²SCAN is typically 20 to 30% too narrow, by our tests."], "caution": "Some of these results are doubtful; see the notes after them.", "structure": {"cell": {"a": 3.107, "c": 4.979}, "sites": [["Al", "2b", "1/3", "2/3", 0], ["N", "2b", "1/3", "2/3", 0.3816]], "relaxed_in": "r²SCAN", "starting_structure": "a measured one from the Crystallography Open Database"}, "values": {"host_band_gap_eV": 6.47, "stable_charges": [2, 1, -2], "further_charges_may_be_stable": true, "transition_levels": [{"charges": "+2/+1", "above_valence_band_eV": 2.88, "below_conduction_band_eV": 3.59}, {"charges": "+1/-2", "above_valence_band_eV": 6.31, "below_conduction_band_eV": 0.16}], "capture_of_a_carrier": {"charge_before": 2, "captures": "electron", "zero_phonon_line_eV": 3.59, "relaxation_energy_eV": 0.81, "mean_phonon_energy_meV": 90, "huang_rhys_factor": 9.0, "classical_barrier_to_nonradiative_capture_eV": 2.4, "emission_peak_if_radiative_eV": 2.78, "emission_width_at_300_K_eV": 0.65}}, "ground_state": {"method": "r²SCAN", "program": "our DFT code", "energy_above_hull_meV_per_atom": 0, "magnetic_order": "none"}, "notes_on_the_results": {"notes": ["VASP then relaxed the perfect cell and seven of the defect's structures in DD-RSH-CAM, on the same lattice. The perfect cell's atoms hardly moved. The valence-band top is the perfect cell's highest level, moved by r²SCAN's step from its k-point to the true top, and the gap of 6.5 eV is DD-RSH-CAM's by our DFT code. DD-RSH-CAM's share of exact exchange falls from 100% at short range to 24% at long range, which is the inverse of the crystal's electronic permittivity, and is half way between at 0.3 Å.", "With r²SCAN, VASP also relaxed the states that are stable or nearly so in a larger supercell, of 156 atoms whose images lie 12.3 Å apart, and corrected them likewise. That changed their energies by −0.15 eV at +3, −0.10 eV at +2, −0.05 eV at +1, −0.01 eV at 0 and −0.05 eV at −1. DD-RSH-CAM wasn't run in that cell, and its energies at those charges are given the same changes.", "As the Fermi level rises through the gap, the defect's charge goes from +2 to +1, then −2. (+2/+1) lies 2.88 eV above the valence-band top and 3.59 eV below the conduction-band bottom. (+1/−2) lies 6.31 eV above the valence-band top and 0.16 eV below the conduction-band bottom. It takes more than one electron at once (negative U), and there the charge 0 lies 0.03 eV higher and −1 lies 0.38 eV higher.", "Counting from the valence-band top, the study from r²SCAN's energies, in HSE06's gap of 5.6 eV, has (+3/+2) at 0.76 eV; (+2/+1) at 1.42 eV; (+1/0) at 4.16 eV; (0/−1) at 4.65 eV. That puts (+3/+2) 4.84 eV, (+2/+1) 4.18 eV, (+1/0) 1.44 eV and (0/−1) 0.94 eV below HSE06's conduction-band bottom.", "At a charge of +2, with three unpaired electrons and 90% of the atoms' spin on one Co, it has 6 N at 2.03 to 2.29 Å and 3 Al at 2.25 Å. At a charge of +1, with two unpaired electrons and 92% of the atoms' spin on one Co, it has 6 N at 2.10 to 2.30 Å and 6 Al at 2.19 to 2.49 Å. At a charge of −2, with one unpaired electron and 83% of the atoms' spin on one Co, it has 3 N at 2.03 to 2.09 Å and 6 Al at 2.14 to 2.38 Å, and one N atom has moved 0.9 Å off its site.", "At a charge of −1 it can rearrange, but the best such structure that was found misses being stable by 0.38 eV where it comes nearest: it has 3 N at 1.95 Å and 4 Al at 2.10 to 2.36 Å.", "The defect's own relaxation in DD-RSH-CAM gained 0.05 eV at +3, 0.07 eV at +2, 0.03 eV at +1, 0.02 eV at 0, 0.01 eV at −1, 0.32 eV at −2 and 0.05 eV at −3.", "At a charge of +2 the defect can capture an electron from the conduction-band bottom, which frees 3.59 eV. The atoms then move, by 1.0 amu^½ Å in mass-weighted distance, and give 0.81 eV to phonons, so the emission peaks at 2.78 eV. Of that relaxation, 0.28 eV is the correction for the cell's size, mostly for the ions' polarisation beyond it. The motion and its forces are only those within the cell. By the forces that set off that motion, the phonons' mean energy is 90 meV, and so the Huang–Rhys factor is 9.0. That makes the band 0.63 eV wide at half its height in the cold, and 0.65 eV at 300 K. The two states' parabolas cross 2.4 eV up, which is the classical barrier to capture without light. Any error in DD-RSH-CAM's gap passes into these energies. Stiff modes rule the phonons' mean energy, so the Huang–Rhys factor is a lower bound. This isn't the light of a transition within Co's own d or f shells, which wasn't calculated. This hybrid's light wasn't checked against measurement.", "Where Co has a partly filled d or f shell, its levels are less sure, since its starting structures and spins come from semilocal functionals, and a hybrid too can misplace such a shell. That near the conduction-band bottom, and at so high a charge, (+1/−2) may not lie in the gap at all, given the error of the correction for the cell's size.", "In r²SCAN another spin lay about as low at a charge of +2. The hybrid may not have been run with that spin, so such a charge may be more stable than it seems here.", "The functionals r²SCAN, HSE06 and DD-RSH-CAM agree that this defect can turn positive (a donor level) or negative (an acceptor level), but not on its charges: in r²SCAN and HSE06 it is stable at a charge of +3, +2, +1, 0 and −1; in DD-RSH-CAM at +2, +1 and −2. A level counts here however deep it is, and needn't dope the crystal. Further charges may be stable in r²SCAN and DD-RSH-CAM. Of the levels that can be compared, (+2/+1) differs most: r²SCAN, HSE06 and DD-RSH-CAM put it 25%, 25% and 45% of the way up their gaps, and differ by 20% of the gap. These results aren't independent: each hybrid starts from r²SCAN's structures and spins and tries no other charge, and r²SCAN takes HSE06's band edges.", "Across a series of dopants between the atoms in this crystal, r²SCAN, HSE06 and DD-RSH-CAM mostly agree on the trend of the levels that all three give as values. Among 12 dopants, 110 pairs of those levels have the same charges and lie at least 5% of the gap apart in some functional, and all three put 99 of these pairs in the same order. That leaves out any level that one of them doesn't settle, on which they may agree less. On whether a dopant can turn positive, negative, both or neither anywhere in the gap, they agree for 7 of the 10 whose stable charges all three give.", "The remaining notes are on the crystal's structure and ground state.", "Only estimates put some other structures of this formula higher, so one may still be lower. They rest partly on a stored DFT result in our DFT code's r²SCAN, and partly on structures that a learned potential relaxed, and DFT didn't."]}, "run_times": {"this_property": ["Our DFT code, r²SCAN DFPT permittivity and Born charges with their ground state (4 atoms, 320 k-points, further k-points of its own for the field's response): 12 s on 4 vCPUs (Intel Xeon).", "Our DFT code, RPA@r²SCAN dielectric matrix at one q-point with its ground state (4 atoms, 18 k-points, 374 empty bands, 150 eV screening cutoff): 3 s on 4 vCPUs (AMD EPYC).", "Our DFT code, DD-RSH-CAM single point (4 atoms, 144 k-points): 3 s on 16 vCPUs (AMD EPYC).", "Our DFT code, r²SCAN single point (4 atoms, 320 k-points): 4 s on 4 vCPUs (AMD EPYC).", "Our DFT code, HSE06 single point (4 atoms, 144 k-points): 3 s on 16 vCPUs (AMD EPYC).", "Our DFT code, r²SCAN single point with band energies (4 atoms, 600 k-points, bands at 4 k-points): 4 s on 4 vCPUs (AMD EPYC).", "Our DFT code, r²SCAN DFPT Γ-point phonons, permittivity and Born charges with their ground state (4 atoms, 320 k-points, further k-points of its own for the field's response): 8 s on 4 vCPUs (Intel Xeon).", "pydefect, finite-size charge corrections, 46 runs: 2 to 3 s each on 4 vCPUs, summing to 1.8 min.", "Its runs, timed or not, include those on the perfect crystal, and the semilocal search for the defect's structures."]}}